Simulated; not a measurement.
{"formula": "Ca4AsNSe", "space_group": "I4mm", "property": "Seebeck coefficient against doping and temperature", "of": {"carriers": "holes"}, "method": {"name": "Boltzmann equation at a constant relaxation time, on HSE06's bands with spin–orbit coupling, as our own script fitted them to its levels and r²SCAN's", "program": "The DFT code and BoltzTraP2 26.3.1", "known_error": "In our only tests with gaps over 1 eV in r²SCAN, on three oxides and TiCoSb, whose gaps reach 2.2 eV, it fell short of all 14 measured coefficients, typically by a third."}, "notes": ["Each mass is that of one parabolic band with as many holes and the same conductivity or Seebeck coefficient.", "The values without an axis are for grains of all orientations side by side.", "While one sign of carrier conducts, the coefficient depends on how the relaxation time changes with energy, and not on its length. The second set of values has scattering in proportion to the density of states, which in doped crystals missed measurements by more, nearly always falling short, and sometimes had the wrong sign.", "Doping only moves the Fermi level in the static crystal's bands, which is crude at 10²¹ per cm³. Phonon drag and polarons are left out, and whether the crystal can be so doped or so heated isn't calculated.", "The remaining notes are on the crystal's structure and ground state.", "The gap in r²SCAN is typically 20 to 30% too narrow, by our tests."], "structure": {"cell": {"a": 4.637, "c": 15.121}, "sites": [["Ca", "2a", 0, 0, 0], ["Ca", "2a", 0, 0, 0.3279], ["Ca", "4b", 0, 0.5, 0.1597], ["As", "2a", 0, 0, 0.5237], ["N", "2a", 0, 0, 0.1725], ["Se", "2a", 0, 0, 0.8047]], "relaxed_in": "r²SCAN", "starting_structure": "a calculated one from the Alexandria database"}, "values": {"net_doping_per_cm3": [1e+18, 1e+19, 1e+20, 1e+21], "seebeck_coefficient_microvolt_per_K": {"300 K": [431, 244, 110, 36], "600 K": [558, 363, 188, 73], "900 K": [631, 434, 247, 105]}, "seebeck_coefficient_with_scattering_by_density_of_states_microvolt_per_K": {"300 K": [353, 166, 50, 3], "600 K": [464, 270, 107, 17], "900 K": [534, 338, 157, 36]}, "seebeck_coefficient_by_axis_microvolt_per_K": {"a": {"300 K": [427, 241, 109, 38], "600 K": [557, 362, 189, 76], "900 K": [633, 436, 250, 108]}, "c": {"300 K": [444, 256, 112, 30], "600 K": [562, 366, 187, 63], "900 K": [627, 430, 241, 94]}}, "conductivity_over_relaxation_time_1e18_per_ohm_m_s": {"300 K": [0.047, 0.45, 4.0, 28], "600 K": [0.04, 0.39, 3.7, 27], "900 K": [0.035, 0.35, 3.3, 26]}, "conductivity_over_relaxation_time_by_axis_1e18_per_ohm_m_s": {"a": {"300 K": [0.055, 0.53, 4.5, 33], "600 K": [0.046, 0.45, 4.2, 32], "900 K": [0.04, 0.4, 3.8, 31]}, "c": {"300 K": [0.03, 0.3, 2.9, 19], "600 K": [0.028, 0.27, 2.6, 18], "900 K": [0.024, 0.24, 2.3, 17]}}, "undoped_seebeck_coefficient_microvolt_per_K": {"900 K": -282}, "undoped_seebeck_coefficient_with_scattering_by_density_of_states_microvolt_per_K": {"900 K": -664}, "undoped_seebeck_coefficient_by_axis_microvolt_per_K": {"a": {"900 K": -349}, "c": {"900 K": 58}}, "undoped_conductivity_over_relaxation_time_1e18_per_ohm_m_s": {"900 K": 8.2e-05}, "undoped_conductivity_over_relaxation_time_by_axis_1e18_per_ohm_m_s": {"a": {"900 K": 0.0001}, "c": {"900 K": 4.1e-05}}, "undoped_carriers_of_each_sign_per_cm3": {"900 K": 850000000000000.0}, "fermi_level_below_the_valence_band_top_eV": {"300 K": [-0.06, 0.01, 0.11, 0.34], "600 K": [-0.19, -0.07, 0.07, 0.33], "900 K": [-0.35, -0.17, 0.02, 0.3]}, "conductivity_mass_in_electron_masses": {"300 K": [0.6, 0.62, 0.71, 1.0], "600 K": [0.71, 0.72, 0.77, 1.0], "900 K": [0.81, 0.81, 0.85, 1.1]}, "seebeck_mass_in_electron_masses": {"300 K": [0.61, 0.65, 0.87, 1.2], "600 K": [0.83, 0.84, 0.94, 1.3], "900 K": [0.97, 0.98, 1.0, 1.3]}, "highest_power_factor_over_relaxation_time_1e10_W_per_m_K2_s": {"300 K": 4.9, "600 K": 15, "900 K": 29}, "doping_at_that_power_factor_per_cm3": {"300 K": 1e+20, "600 K": 3e+20, "900 K": 7e+20}, "seebeck_coefficient_at_that_power_factor_microvolt_per_K": {"300 K": 93, "600 K": 116, "900 K": 120}, "with_a_coefficient_of_at_least_100_microvolt_per_K": {"highest_power_factor_over_relaxation_time_1e10_W_per_m_K2_s": {"300 K": 4.8}, "doping_at_that_power_factor_per_cm3": {"300 K": 1e+20}, "seebeck_coefficient_at_that_power_factor_microvolt_per_K": {"300 K": 101}}, "gap_of_these_bands_eV": 1.74}, "ground_state": {"method": "r²SCAN", "program": "dft", "energy_above_hull_meV_per_atom": 34, "magnetic_order": "none"}, "notes_on_the_results": {"notes": ["The bands are r²SCAN's, corrected by a fit to HSE06's own levels at 70 k-points. Near the edges the fit misses a point that is left out of it by about 9 meV, on average.", "The bands have a gap of 1.74 eV, against a gap of 1.27 eV in r²SCAN with spin–orbit coupling.", "Within 0.3 eV of their top, the valence bands have maxima at Γ (one valley) and at Γ (one valley, 0.08 eV lower).", "The sums count the calculated bands' states within 1.2 eV of the band edges, with BoltzTraP2's limit on the Fermi function's argument (fd._FD_XMAX) set to 60. For the second set, our script finds the mean squared velocity at each energy in bins of 0.005 meV, on up to eight randomly shifted k-meshes.", "BoltzTraP2 interpolated the bands from 74 k-points that symmetry leaves distinct, and misses further points near the edges by about 1 meV. As a check, the sums were repeated with those further points in the interpolation, with other random shifts. That changes the given tables of Seebeck coefficients and conductivities by 3% or less, with a coefficient's size taken as at least 86 μV/K and at most 500.", "The undoped values hang on the gap, and the coefficient above all on the assumption that electrons and holes have the same relaxation time. At 900 K they hold only for a perfect crystal, since a real one's defects can outnumber so few carriers. At 300 and 600 K so few carriers cross the gap that they aren't given.", "The highest power factor is sought among the dopings of 10¹⁷ to 10²¹ per cm³ that give the coefficient the carriers' own sign, and leave the Fermi level within 0.5 eV of the gap. At 300 K its coefficient is under 100 μV/K in size, so the carriers' own conduction of heat would leave a poor thermoelectric."]}, "run_times": {"this_property": ["r²SCAN+SOC single point with band energies, 3 runs (7 atoms, 75 k-points): from 12 s (bands at 51 k-points) to 13 s (bands at 30 k-points) on 16 vCPUs (AMD EPYC), summing to 37 s.", "r²SCAN+SOC single point with band energies (7 atoms, 75 k-points, bands at 8 k-points): 12 s on 4 vCPUs (AMD EPYC).", "Gaussian-process model of a hybrid's correction to the bands, 4 runs: 1 to 2 s each on 4 vCPUs (AMD EPYC), summing to 6 s.", "HSE06+SOC single point with band energies, 3 runs (7 atoms, 32 k-points, light settings): from 82 s to 92 s (both of those: bands at 19 k-points) on 16 vCPUs (AMD EPYC), summing to 4.4 min.", "BoltzTraP2, band interpolation and Boltzmann transport, 2 runs (7 atoms, 16 bands): 17 s (74 irreducible k-points) and 18 s (102 irreducible k-points) on 4 vCPUs (AMD EPYC).", "BoltzTraP2, band interpolation and search for valleys (7 atoms, 16 bands, 74 irreducible k-points): 3 s on 4 vCPUs (AMD EPYC).", "Together these used 83 vCPU-minutes."]}}